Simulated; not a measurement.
{"formula": "ZrTe3O8", "space_group": "Ia-3", "property": "the electronic and static permittivities, Born charges and optical vibrations at Γ", "method": {"name": "the dielectric response, starting from the crystal as relaxed in PBE0", "program": "our DFT code", "run_in": "PBE0", "as_run": ["Our DFT code calculated the response to a field and the vibrations at Γ by perturbation theory in PBE0, for the relaxed crystal. The force constants come from a coarser k-mesh than usual, and are corrected by the change that r²SCAN shows between the two."], "by_quantity": ["birefringence: PBE0, of the electrons alone, at long wavelengths; in size", "refractive index: PBE0, of the electrons alone, at long wavelengths"], "in_general": "Perturbation theory gives the electronic permittivity and, except in most magnets, the Born charges. Where it can't take the ground state's functional, another stands in. Harmonic vibrations give the ions' part. Against measurements, r²SCAN's electronic permittivity was typically 5% off (HSE06's 2%), at worst 31% high or 66% low, and the top frequency 3%. Across 120 crystals, r²SCAN's static permittivity was typically 4% off below 20, and 21% above. Our DFT code gives the electrons' response and force constants. A repeat uses VASP. Our own scripts take slopes where runs give only forces or Berry phases, impose symmetry and sum rules, find the modes, and apply Gonze and Lee's formulas."}, "notes": ["Our DFT code calculated the response to a field and the vibrations at Γ by perturbation theory in PBE0, for the relaxed crystal. The force constants come from a coarser k-mesh than usual, and are corrected by the change that r²SCAN shows between the two."], "caution": "Some of these results are doubtful; see the notes after them.", "values": {"electronic_permittivity": 3.95, "static_permittivity": null, "refractive_index": 1.987, "birefringence": 0, "lowest_optical_vibration_at_Γ_in_cm⁻¹": -99, "highest_vibration_at_Γ_without_the_longitudinal_shift_in_cm⁻¹": 900, "highest_vibration_at_Γ_with_the_longitudinal_shift_in_cm⁻¹": 900}, "structure": {"cell": {"a": 11.457}, "sites": [["Zr", "8a", 0, 0, 0], ["Te", "24d", 0.197, 0, 0.25], ["O", "16c", 0.1645, 0.1645, 0.1645], ["O", "48e", 0.063, 0.1415, 0.5944]], "relaxed_in": "PBE0", "starting_structure": "a measured one from the Crystallography Open Database"}, "notes_on_the_results": {"notes": ["Electronic permittivity ε∞, with the ions held: 3.95. Well below the gap and above the vibrations, the mean gives a refractive index of 1.987.", "Born charges in e, as means over directions: Zr +6.00 (principal values +5.63, +5.63 and +6.74), Te +4.21 (principal values +2.64, +3.40 and +6.58), O1 −2.65 (principal values −3.49, −3.49 and −0.95), O2 −2.22 (principal values −3.98, −1.73 and −0.95).", "The static permittivity is too unsure to count as a result. A vibration at Γ is imaginary, at 99i cm⁻¹, so in PBE0 the crystal would distort, unless zero-point motion or heat holds it. The ions' response holds only at a minimum. Moving the atoms along the vibration at 99i cm⁻¹ would lower the space group to Iba2 or R3, or further, depending on how its components are combined. From the electrons and the real vibrations alone, the static permittivity would be 16.0.", "Optical vibrations at Γ, without the longitudinal shift, run from 99i to 900 cm⁻¹, and number 141. Other imaginary ones lie at 92i cm⁻¹. The lowest one's kinetic energy is 81% Te and 15% O, and the highest one's 94% O. With the field that a long polar wave brings, the polar vibrations reach 841 cm⁻¹ at most, so the highest frequency is still the 900 of one that isn't polar."], "on_the_method": {"caveats": ["The static permittivity is too unsure to count as a result. A vibration at Γ is imaginary, at 99i cm⁻¹, so in PBE0 the crystal would distort, unless zero-point motion or heat holds it.", "Other imaginary ones lie at 92i cm⁻¹."]}}, "run_times": {"this_calculation": ["Our DFT code, PBE0 DFPT Γ-point phonons with their ground state (48 atoms, 2×2×2 k-mesh): 38 min on 32 vCPUs (AMD EPYC).", "Our DFT code, r²SCAN DFPT Γ-point phonons with their ground state, 2 runs (48 atoms): 41 s (2×2×2 k-mesh) and 98 s (3×3×3 k-mesh) on 16 vCPUs (AMD EPYC).", "Our DFT code, PBE0 single point (48 atoms, 2×2×2 k-mesh): 36 s on 16 vCPUs (Intel Xeon).", "Our DFT code, PBE0 DFPT permittivity and Born charges with their ground state (48 atoms, 2×2×2 k-mesh): 9.5 min on 32 vCPUs (AMD EPYC).", "Together these used 26 vCPU-hours."]}}